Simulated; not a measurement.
{"formula": "La2Sn2O7", "space_group": "Fd-3m", "property": "effective masses", "method": {"name": "r²SCAN without spin–orbit coupling or phonons, as the bare bands' conductivity masses, averaged over each edge's carriers at 300 K", "program": "The DFT code and BoltzTraP2 26.3.1", "known_error": "In our tests against HSE06 with spin–orbit coupling, r²SCAN's mean masses were 8% off for the electrons of 12 semiconductors and 13% off for the holes of nine, which were mostly too light."}, "notes": ["The distance to the next band is the least at one k-point, among the states within 0.1 eV of the edge.", "The remaining notes are on the crystal's structure and ground state.", "The gap in r²SCAN is typically 20 to 30% too narrow, by our tests."], "values": {"electron_mass_mₑ": 0.37, "electron_density_of_states_mass_mₑ": 0.36, "effective_density_of_conduction_states_at_300_K_per_cm3": 5.5e+18, "conduction_bottom_at": "Γ", "distance_to_the_next_conduction_band_eV": 1.67, "hole_mass_mₑ": 2.0, "hole_density_of_states_mass_mₑ": 4.3, "effective_density_of_valence_states_at_300_K_per_cm3": 2.3e+20, "valence_top_at": "Γ", "distance_to_the_next_valence_band_eV": 0.0}, "structure": {"origin_choice": 2, "cell": {"a": 10.728}, "sites": [["La", "16c", 0, 0, 0], ["Sn", "16d", 0.5, 0.5, 0.5], ["O", "8a", 0.125, 0.125, 0.125], ["O", "48f", 0.4201, 0.125, 0.125]], "relaxed_in": "r²SCAN", "starting_structure": "a calculated one from the Materials Project"}, "ground_state": {"method": "r²SCAN", "program": "dft", "energy_above_hull_meV_per_atom": 0, "magnetic_order": "none"}, "notes_on_the_results": {"notes": ["Three bands meet at the valence top."]}, "run_times": {"this_property": ["r²SCAN single point with band energies, 2 runs (22 atoms, 3×3×3 k-mesh): 6 s (bands at 16 k-points) and 10 s (bands at 30 k-points) on 4 vCPUs (AMD EPYC).", "r²SCAN single point with band energies, 4 runs (22 atoms, 3×3×3 k-mesh): from 15 s (bands at 108 k-points) to 51 s (bands at 320 k-points) on 16 vCPUs, summing to 2.4 min.", "BoltzTraP2, band interpolation and Boltzmann transport (22 atoms, 7 bands, 210 irreducible k-points): 9 s on 4 vCPUs (AMD EPYC).", "Together these used 40 vCPU-minutes."]}}